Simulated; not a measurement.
{"formula": "Sc2O3", "space_group": "Ia-3", "property": "dielectric response", "method": {"name": "r²SCAN perturbation theory, at 0 K", "program": "our DFT code", "known_error": "In our tests against measurements, in r²SCAN, electronic permittivities under 5, in transition metals' compounds, were typically 10% off (4 crystals), and static ones under 20 were 4% off (85, mostly measured at room temperature)."}, "notes": ["The indices and the reflectance, at normal incidence, hold well below the gap and above the vibrations, and the polarisability is by Clausius and Mossotti's relation.", "Tensors have x along a and y in the plane of a and b, and a Born tensor is that of the atom at its site's listed position, with a row for each direction of the field. An element's sites are numbered in the structure's order.", "The listed frequencies are harmonic, at Γ and transverse, with each degenerate set given once. Stability away from Γ wasn't calculated.", "The remaining notes are on the crystal's structure and ground state.", "The gap in r²SCAN is typically 20 to 30% too narrow, by our tests."], "caution": "The crystal's structure or ground state is in some doubt; see the notes after the results.", "values": {"static_permittivity": 15.6, "electronic_permittivity": 4.26, "ionic_permittivity": 11.4, "refractive_index": 2.06, "principal_refractive_indices": [2.064, 2.064, 2.064], "birefringence": 0.0, "reflectance_below_the_gap": 0.121, "electronic_polarisability_Å3_per_formula_unit": 7.39, "static_permittivity_tensor": [[15.6, 0, 0], [0, 15.6, 0], [0, 0, 15.6]], "electronic_permittivity_tensor": [[4.26, 0, 0], [0, 4.26, 0], [0, 0, 4.26]], "born_charges_e": [{"site": "Sc1", "mean": 3.86, "tensor": [[3.86, -0.53, -0.43], [-0.43, 3.86, -0.53], [-0.53, -0.43, 3.86]]}, {"site": "Sc2", "mean": 3.71, "tensor": [[3.56, 0, 0], [0, 3.6, 0.36], [0, 0.47, 3.99]]}, {"site": "O", "mean": -2.5, "tensor": [[-2.38, 0.05, 0.26], [0.07, -2.33, -0.33], [0.2, -0.21, -2.78]]}], "infrared_active_frequencies_cm-1": [173, 212, 234, 250, 268, 308, 327, 354, 370, 382, 404, 444, 468, 504, 539, 624], "permittivity_that_each_adds": [0.01, 0.03, 0.07, 0.33, 0.05, 0.88, 1.47, 3.68, 1.33, 0.14, 3.21, 0.0, 0.01, 0.02, 0.01, 0.12], "other_optical_frequencies_cm-1": [165, 186, 188, 198, 212, 247, 271, 309, 313, 317, 320, 348, 354, 354, 357, 376, 388, 406, 415, 421, 441, 446, 480, 483, 487, 513, 576, 588, 622, 626, 657, 667], "highest_polar_longitudinal_frequency_cm-1": 719}, "measured": ["The measured highest Raman-active phonon that isn't an LO mode is 669 cm⁻¹, at room temperature, by Raman scattering, on a powder (Abrashev et al., Journal of Applied Physics, 2014).", "The measured static permittivity is 14 (quoted by Hlad et al., Journal of Vacuum Science & Technology A, 2022).", "The measured refractive index is 1.994, for light of 589.3 nm, by refraction through a prism, on a single-crystal fibre (Medenbach et al., Journal of Optics A: Pure and Applied Optics, 2001).", "A measured frequency includes anharmonicity, which a harmonic one leaves out, and a mode that the measurement doesn't see can lie higher.", "A static permittivity can change greatly with temperature where a phonon is soft.", "An index that is measured with visible or near-infrared light lies above its long-wavelength limit, and the more so the nearer the light is to the gap.", "Measured: electronic permittivity 3.96 (square of refractive index).", "Measured: electronic permittivity 4 (square of refractive index).", "Measured: electronic permittivity 4 (from n squared).", "Measured: refractive index 1.9943 (single crystal, at 589.3 nm, small-prism refractometry).", "Measured: refractive index 1.9943 (cubic, at 589 nm).", "Measured: static permittivity 14 (bixbyite)."], "structure": {"cell": {"a": 9.836}, "sites": [["Sc", "8a", 0, 0, 0], ["Sc", "24d", 0.2859, 0, 0.25], ["O", "48e", 0.0955, 0.1415, 0.6311]], "relaxed_in": "r²SCAN", "starting_structure": "a measured one from the Crystallography Open Database"}, "ground_state": {"method": "r²SCAN", "program": "our DFT code", "energy_above_hull_meV_per_atom": 0, "magnetic_order": "none"}, "notes_on_the_results": {"notes": ["Of the 11.4 that the ions add to the mean permittivity, 3.68 comes from the vibration at 354 cm⁻¹ (kinetic energy 80% O and 20% Sc), 3.21 from that at 404 cm⁻¹ (72% O and 28% Sc) and 1.47 from that at 327 cm⁻¹ (69% O and 31% Sc). The lowest vibration that adds 0.1 or more is at 250 cm⁻¹ (93% Sc), and adds 0.33. The polar vibrations' mean frequency, weighted by what each adds and taken over inverse squares, is 354 cm⁻¹.", "The lowest optical vibration's kinetic energy is 87% Sc and 13% O, and the highest one's 90% O and 10% Sc.", "The structure's symmetry forbids piezoelectricity.", "The remaining notes are on the crystal's structure and ground state.", "Only estimates put some other structures of this formula higher, so one may still be lower. They rest partly on a stored DFT result in ABINIT's r²SCAN, shifted by a fit to the scale of our DFT code's r²SCAN, and partly on a structure that a learned potential relaxed, and DFT didn't."]}, "run_times": {"this_property": ["Our DFT code, r²SCAN DFPT Γ-point phonons, permittivity and Born charges with their ground state (40 atoms, 3×3×3 k-mesh): 9.7 min on 16 vCPUs (Intel Xeon)."]}}